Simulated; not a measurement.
{"material": "amorphous Al₀.₉Si₀.₁O₁.₅₅ on monolayer WS₂", "family": "amorphous insulators on monolayer channels", "design": {"channel": "WS2", "host": "Al", "guest": "Si", "share": 0.1, "nitrogen": 0}, "what": "one periodic stack of amorphous Al₀.₉Si₀.₁O₁.₅₅ and monolayer WS₂, with two interfaces", "formula": "Al48W12H8O86S24Si5", "method": "A stack is periodic, with one perfect trigonal prismatic sheet of 12 formula units between the two faces of a film of the insulator. The film was melted and quenched alone by the learned potential PET-MAD, with every mass set to 25 u, and four hydrogens on each face, which extra anions balance (two H₂O in an oxide). Restraints kept it within 21 Å, the anions apart, and each hydrogen on an anion near its face. That potential, with D3's dispersion, laid the sheet on the film and set the stack's height. Then r²SCAN+rVV10 relaxed its atoms for up to about eight steps at Γ, and r²SCAN at one other k-point lined up the sheet and the film's middle by the potentials at their atoms. The insulator's edges are medians over 6 cells of the glass alone, which PET-MAD quenched and r²SCAN relaxed. They are from PBE0 with 1/ε∞ of exact exchange, in one snapshot of PET-MAD's zero-point and 300 K vibrations. The sheet is cut from the 2H crystal, as r²SCAN+rVV10 relaxes that. Its edges are the free sheet's in HSE06, each moved as spin–orbit coupling moves r²SCAN's. The code is our DFT code, but for the crystal, the spin–orbit shifts and the glass's ε∞, which are VASP's.", "check_against_measurements": {"summary": "This method failed its check, against 20 barriers for holes by photoemission on MoS₂ and WS₂ of one or more layers. A change of insulator was 1.31 eV off (root mean square), where 0.5 was allowed and predicting no change gives 1.28. The values were 1.0 eV off, and the worst, one each of TiO₂ and ZnO, 2.5 eV. Three changes of channel on silica were 0.95 eV off, against 0.57. Six conduction edges by internal photoemission were from 0.4 eV too low to 1.4 eV too high. These figures are from before hydrogen was tethered to the anions in the melt. The channel's gap, which the barrier for electrons subtracts, is unchecked, as are the density, the permittivity and the bonds.", "properties": {}}, "caveats": ["The barriers rest on the dipoles of the film's faces, which the potential and the assumed amount of hydrogen set, and the standard errors leave that out. The potential feels no long-range field, and nothing keeps a film unpolarised. So a stack's barriers are for the film's middle, between faces whose own can differ by 2 eV. An insulator that is grown on a sheet may meet it quite differently, and its screening of the sheet's gap isn't included.", "A stack has a gap if r²SCAN gives it over 0.3 eV at its one k-point. The others are averaged in, and the mean is unsound if they are the majority.", "By our own rule, a cell is partly crystallised if its cations' strongest Bragg peak is over half a perfect crystal's. Glassy ones have 0.15 to 0.4 of it, and some lie between.", "The hybrid's gaps of these glasses can miss those of real films by about 2 eV either way. Silica's is 9.9 eV against a measured 8.9 (Afanas'ev and Stesmans, 2000).", "The quick quench leaves defects in some films, such as molecules of water, or silicon with under four anions."], "against_photoemission": "This very pair wasn't compared. In the check's Al₂O₃ on monolayer WS₂, the barrier for holes is 0.32 eV above one group's measured value. This design may miss by another amount.", "this_stack": {"electron_barrier_ev": 2.278, "hole_barrier_ev": 3.134, "r2scan_gap_at_one_k_point_ev": 2.479}, "mean_of_all_stacks": {"electron_barrier_ev": 1.955, "hole_barrier_ev": 3.457, "percent_with_a_gap": 93.75}, "partly_crystallised": false, "strongest_bragg_peak_of_the_cations": 0.158, "closest_pair_across_without_hydrogen": {"atoms": "S–O", "angstrom": 2.94}, "hydrogens_on_no_anion": 0, "oxygens_with_two_or_more_hydrogens": 0, "silicons_with_under_four_anions": 0, "quench_ps": 13.8, "structure_from_learned_potential": {"lattice_angstrom": [[10.97, 0.0, 0.0], [-5.485, 9.5, 0.0], [0.0, 0.0, 27.714]], "sites_fractional": [["W", 0.1719, 0.6744, 0.0496], ["S", 0.8381, 0.3403, 0.9933], ["S", 0.8389, 0.3417, 0.1062], ["W", 0.3385, 0.0076, 0.0502], ["S", 0.0049, 0.6738, 0.9931], ["S", 0.0059, 0.6752, 0.1049], ["W", 0.1715, 0.1738, 0.05], ["S", 0.837, 0.8397, 0.9935], ["S", 0.8382, 0.8395, 0.106], ["W", 0.3382, 0.5064, 0.0502], ["S", 0.0048, 0.1733, 0.9935], ["S", 0.005, 0.1741, 0.1063], ["W", 0.505, 0.8402, 0.0505], ["S", 0.1725, 0.5075, 0.9936], ["S", 0.171, 0.5077, 0.106], ["W", 0.5047, 0.3399, 0.0498], ["S", 0.1721, 0.0074, 0.9934], ["S", 0.1706, 0.0066, 0.1063], ["W", 0.6715, 0.6729, 0.0502], ["S", 0.3382, 0.3407, 0.9935], ["S", 0.3384, 0.3404, 0.1064], ["W", 0.8386, 0.007, 0.0501], ["S", 0.5051, 0.6728, 0.9947], ["S", 0.505, 0.6734, 0.1067], ["W", 0.672, 0.1742, 0.0501], ["S", 0.3388, 0.8412, 0.9942], ["S", 0.3377, 0.8403, 0.1065], ["W", 0.8382, 0.5068, 0.0496], ["S", 0.5052, 0.1733, 0.9935], ["S", 0.5055, 0.1745, 0.1064], ["W", 0.0049, 0.8409, 0.0494], ["S", 0.6715, 0.5071, 0.9934], ["S", 0.6719, 0.5066, 0.106], ["W", 0.0044, 0.3399, 0.0497], ["S", 0.6715, 0.0068, 0.9942], ["S", 0.672, 0.0075, 0.1067], ["Al", 0.32, 0.0807, 0.5803], ["Al", 0.6774, 0.6144, 0.6286], ["Al", 0.8148, 0.195, 0.2632], ["O", 0.4351, 0.8094, 0.6308], ["Al", 0.7023, 0.0848, 0.44], ["Al", 0.9006, 0.5803, 0.3461], ["Al", 0.1801, 0.5367, 0.6093], ["Si", 0.8423, 0.4751, 0.2439], ["O", 0.9474, 0.3676, 0.7225], ["O", 0.1996, 0.5997, 0.6726], ["O", 0.5122, 0.9537, 0.826], ["O", 0.6726, 0.1475, 0.3039], ["Al", 0.9823, 0.8898, 0.3618], ["Al", 0.7579, 0.4943, 0.8107], ["Al", 0.3327, 0.7716, 0.6834], ["O", 0.8417, 0.0622, 0.2502], ["O", 0.2072, 0.6892, 0.5801], ["O", 0.1499, 0.5086, 0.7873], ["O", 0.1314, 0.879, 0.3571], ["Al", 0.1641, 0.1935, 0.625], ["O", 0.329, 0.9362, 0.5546], ["Al", 0.1261, 0.195, 0.4173], ["O", 0.0048, 0.4165, 0.6223], ["O", 0.4701, 0.0985, 0.7713], ["O", 0.4013, 0.7591, 0.7407], ["O", 0.5119, 0.7955, 0.3271], ["O", 0.4728, 0.1614, 0.6134], ["O", 0.2958, 0.9002, 0.7111], ["O", 0.7149, 0.8687, 0.6566], ["O", 0.9618, 0.218, 0.8119], ["O", 0.0904, 0.5022, 0.4644], ["Al", 0.8452, 0.036, 0.6674], ["Al", 0.2161, 0.0029, 0.6978], ["O", 0.8689, 0.5563, 0.1926], ["O", 0.878, 0.791, 0.4744], ["Al", 0.3326, 0.5926, 0.7714], ["O", 0.6372, 0.258, 0.6893], ["O", 0.3836, 0.1684, 0.5077], ["O", 0.1136, 0.1576, 0.4806], ["Al", 0.0056, 0.3963, 0.4117], ["Al", 0.0083, 0.9036, 0.6259], ["O", 0.6092, 0.4185, 0.7624], ["O", 0.2673, 0.4633, 0.5835], ["O", 0.6059, 0.5621, 0.4275], ["O", 0.0811, 0.8967, 0.5665], ["Al", 0.7836, 0.6544, 0.4332], ["Al", 0.7961, 0.762, 0.8031], ["O", 0.4505, 0.4139, 0.8567], ["O", 0.8548, 0.083, 0.7295], ["O", 0.2057, 0.0413, 0.6372], ["O", 0.3878, 0.6144, 0.4249], ["O", 0.618, 0.6793, 0.7815], ["Al", 0.4006, 0.8273, 0.5646], ["Al", 0.9975, 0.5944, 0.482], ["O", 0.9858, 0.0563, 0.6313], ["O", 0.8591, 0.1873, 0.5521], ["O", 0.5588, 0.2789, 0.4331], ["O", 0.8667, 0.6698, 0.7731], ["O", 0.9268, 0.9425, 0.3123], ["O", 0.8904, 0.9416, 0.8016], ["Al", 0.3907, 0.7848, 0.8577], ["O", 0.3219, 0.305, 0.412], ["O", 0.2515, 0.2038, 0.5718], ["O", 0.8983, 0.3608, 0.2416], ["Al", 0.4087, 0.5615, 0.5476], ["O", 0.1982, 0.3097, 0.6697], ["O", 0.1157, 0.1544, 0.7579], ["Si", 0.607, 0.3008, 0.6314], ["O", 0.9266, 0.4947, 0.8195], ["O", 0.9198, 0.5926, 0.2849], ["O", 0.6085, 0.9672, 0.3932], ["O", 0.0725, 0.2976, 0.391], ["O", 0.2521, 0.7892, 0.8126], ["O", 0.3827, 0.4714, 0.7436], ["O", 0.3234, 0.7874, 0.4096], ["O", 0.793, 0.018, 0.4702], ["O", 0.6427, 0.3073, 0.8442], ["Al", 0.4313, 0.4853, 0.4388], ["Al", 0.0137, 0.4977, 0.6789], ["O", 0.9554, 0.6497, 0.5357], ["Si", 0.4634, 0.1314, 0.4668], ["O", 0.0221, 0.8737, 0.6923], ["O", 0.3414, 0.1886, 0.7169], ["Al", 0.1464, 0.7841, 0.5464], ["O", 0.1693, 0.7507, 0.4838], ["Al", 0.5678, 0.9754, 0.3311], ["Al", 0.5171, 0.2456, 0.7347], ["Al", 0.1138, 0.6165, 0.8261], ["O", 0.8644, 0.7067, 0.3759], ["Al", 0.5761, 0.5504, 0.7368], ["O", 0.4021, 0.969, 0.3319], ["O", 0.7923, 0.1591, 0.6526], ["Al", 0.2525, 0.2887, 0.7246], ["O", 0.7482, 0.2302, 0.7755], ["Al", 0.902, 0.7836, 0.5419], ["O", 0.6011, 0.9133, 0.5614], ["O", 0.7401, 0.3451, 0.5985], ["Al", 0.7799, 0.2167, 0.7119], ["O", 0.8134, 0.2666, 0.4246], ["Al", 0.5395, 0.5884, 0.8388], ["Si", 0.8475, 0.918, 0.2617], ["O", 0.7201, 0.6178, 0.8485], ["O", 0.4551, 0.2218, 0.3307], ["Al", 0.2794, 0.9022, 0.3824], ["Al", 0.6049, 0.1401, 0.8142], ["Al", 0.4659, 0.7689, 0.3879], ["Al", 0.5936, 0.817, 0.6133], ["Al", 0.3837, 0.9047, 0.7711], ["O", 0.9954, 0.5225, 0.3783], ["O", 0.8444, 0.742, 0.6055], ["Al", 0.4177, 0.2293, 0.3895], ["O", 0.561, 0.6497, 0.5896], ["Al", 0.7399, 0.375, 0.4166], ["O", 0.1988, 0.652, 0.8836], ["O", 0.8324, 0.5266, 0.4518], ["Al", 0.889, 0.6985, 0.7098], ["Al", 0.2745, 0.2495, 0.5119], ["Al", 0.8479, 0.2739, 0.6005], ["O", 0.385, 0.4353, 0.5007], ["O", 0.6903, 0.7838, 0.2593], ["O", 0.7284, 0.414, 0.3559], ["O", 0.3854, 0.6964, 0.5171], ["O", 0.3487, 0.0588, 0.4205], ["O", 0.4848, 0.804, 0.9096], ["O", 0.6752, 0.3756, 0.2554], ["O", 0.9317, 0.8896, 0.2179], ["Si", 0.956, 0.0972, 0.7771], ["Al", 0.9527, 0.3598, 0.7867], ["Al", 0.772, 0.016, 0.5356], ["Al", 0.2699, 0.6671, 0.4629], ["O", 0.0052, 0.01, 0.4095], ["O", 0.5792, 0.4317, 0.6362], ["O", 0.8788, 0.9375, 0.5382], ["O", 0.9308, 0.5902, 0.6814], ["Al", 0.626, 0.2946, 0.3099], ["O", 0.4094, 0.6422, 0.8309], ["O", 0.7065, 0.6438, 0.6931], ["O", 0.5651, 0.0721, 0.4779], ["Al", 0.9371, 0.9814, 0.4734], ["H", 0.0316, 0.9327, 0.2222], ["H", 0.6214, 0.7725, 0.2838], ["H", 0.4037, 0.057, 0.3222], ["H", 0.8807, 0.6492, 0.1964], ["H", 0.1842, 0.593, 0.9114], ["H", 0.5652, 0.3147, 0.8584], ["H", 0.5514, 0.8931, 0.9233], ["H", 0.35, 0.3662, 0.8598]]}, "structure_after_r2scan": {"lattice_angstrom": [[10.97, 0.0, 0.0], [-5.485, 9.5, 0.0], [0.0, 0.0, 27.714]], "sites_fractional": [["W", 0.1913, 0.6578, 0.0414], ["S", 0.8576, 0.3236, 0.9848], ["S", 0.8569, 0.3236, 0.0984], ["W", 0.3578, 0.9907, 0.0415], ["S", 0.024, 0.657, 0.9847], ["S", 0.0251, 0.6577, 0.0977], ["W", 0.1906, 0.1569, 0.0419], ["S", 0.8568, 0.8232, 0.9849], ["S", 0.858, 0.8233, 0.0983], ["W", 0.3577, 0.4898, 0.0424], ["S", 0.0241, 0.1568, 0.9852], ["S", 0.0237, 0.1568, 0.0986], ["W", 0.5243, 0.8227, 0.0419], ["S", 0.1912, 0.4896, 0.9855], ["S", 0.1901, 0.4906, 0.0984], ["W", 0.5244, 0.3238, 0.0415], ["S", 0.1911, 0.9911, 0.9849], ["S", 0.1907, 0.9899, 0.0983], ["W", 0.6911, 0.6562, 0.0419], ["S", 0.3569, 0.3235, 0.9854], ["S", 0.3577, 0.323, 0.0986], ["W", 0.8579, 0.9901, 0.0418], ["S", 0.524, 0.6543, 0.9861], ["S", 0.5248, 0.6566, 0.0989], ["W", 0.691, 0.1571, 0.0415], ["S", 0.359, 0.8247, 0.985], ["S", 0.3576, 0.824, 0.0982], ["W", 0.8575, 0.4903, 0.0415], ["S", 0.5243, 0.1573, 0.9848], ["S", 0.5246, 0.1572, 0.0981], ["W", 0.0243, 0.8238, 0.0413], ["S", 0.6908, 0.4904, 0.9847], ["S", 0.6908, 0.4894, 0.0983], ["W", 0.0234, 0.3231, 0.0418], ["S", 0.6911, 0.9896, 0.9852], ["S", 0.6911, 0.9905, 0.0983], ["Al", 0.3077, 0.0794, 0.5855], ["Al", 0.6676, 0.618, 0.6324], ["Al", 0.8091, 0.1946, 0.2667], ["O", 0.4278, 0.8178, 0.6329], ["Al", 0.6992, 0.0889, 0.4418], ["Al", 0.8969, 0.5832, 0.3464], ["Al", 0.1717, 0.5393, 0.6121], ["Si", 0.845, 0.4754, 0.2452], ["O", 0.9311, 0.375, 0.7243], ["O", 0.1918, 0.6052, 0.6753], ["O", 0.4981, 0.959, 0.8319], ["O", 0.6687, 0.1527, 0.3073], ["Al", 0.9794, 0.8931, 0.3636], ["Al", 0.7509, 0.5064, 0.8166], ["Al", 0.3215, 0.7813, 0.6847], ["O", 0.8164, 0.0497, 0.2552], ["O", 0.2013, 0.6927, 0.5828], ["O", 0.1351, 0.5189, 0.7849], ["O", 0.1307, 0.887, 0.3588], ["Al", 0.1524, 0.1963, 0.6259], ["O", 0.3221, 0.9411, 0.5571], ["Al", 0.1238, 0.1982, 0.4192], ["O", 0.9955, 0.422, 0.625], ["O", 0.4625, 0.1048, 0.7741], ["O", 0.3923, 0.7706, 0.7415], ["O", 0.5098, 0.7982, 0.3291], ["O", 0.461, 0.162, 0.6181], ["O", 0.2823, 0.9082, 0.7132], ["O", 0.7059, 0.8722, 0.6604], ["O", 0.9677, 0.2328, 0.8121], ["O", 0.0866, 0.5071, 0.4657], ["Al", 0.8373, 0.0399, 0.6706], ["Al", 0.2026, 0.0127, 0.7023], ["O", 0.8756, 0.5491, 0.1922], ["O", 0.8762, 0.795, 0.4763], ["Al", 0.3163, 0.5958, 0.7678], ["O", 0.6299, 0.2644, 0.6928], ["O", 0.3825, 0.1767, 0.508], ["O", 0.111, 0.161, 0.4825], ["Al", 0.0031, 0.4001, 0.413], ["Al", 0.997, 0.906, 0.6294], ["O", 0.6021, 0.4271, 0.7674], ["O", 0.2573, 0.4661, 0.5849], ["O", 0.6037, 0.567, 0.4305], ["O", 0.0742, 0.8975, 0.571], ["Al", 0.782, 0.6583, 0.4349], ["Al", 0.7969, 0.7738, 0.8076], ["O", 0.4583, 0.4473, 0.8665], ["O", 0.8498, 0.0892, 0.7323], ["O", 0.1938, 0.0466, 0.6411], ["O", 0.3842, 0.618, 0.4275], ["O", 0.6178, 0.6953, 0.7872], ["Al", 0.3949, 0.8324, 0.5665], ["Al", 0.9939, 0.5983, 0.4842], ["O", 0.9738, 0.0591, 0.6324], ["O", 0.8551, 0.1901, 0.5556], ["O", 0.5585, 0.2836, 0.4337], ["O", 0.8602, 0.6766, 0.7759], ["O", 0.9214, 0.9426, 0.3142], ["O", 0.8924, 0.954, 0.8055], ["Al", 0.3903, 0.7818, 0.8556], ["O", 0.3205, 0.3099, 0.414], ["O", 0.2436, 0.2033, 0.5736], ["O", 0.9012, 0.3608, 0.2462], ["Al", 0.4011, 0.5652, 0.5501], ["O", 0.187, 0.3136, 0.6704], ["O", 0.1116, 0.1562, 0.7568], ["Si", 0.5975, 0.3023, 0.6344], ["O", 0.9186, 0.5009, 0.8239], ["O", 0.9184, 0.5971, 0.2852], ["O", 0.6044, 0.9695, 0.3955], ["O", 0.0715, 0.302, 0.3933], ["O", 0.2393, 0.7976, 0.8134], ["O", 0.3764, 0.481, 0.7425], ["O", 0.3197, 0.7909, 0.4115], ["O", 0.7909, 0.0238, 0.4726], ["O", 0.6338, 0.313, 0.8481], ["Al", 0.4288, 0.4895, 0.4413], ["Al", 0.004, 0.5054, 0.6811], ["O", 0.9499, 0.653, 0.5378], ["Si", 0.4621, 0.1378, 0.468], ["O", 0.0085, 0.881, 0.6958], ["O", 0.3386, 0.1992, 0.7184], ["Al", 0.1397, 0.7869, 0.5492], ["O", 0.1651, 0.7547, 0.4864], ["Al", 0.566, 0.9781, 0.3331], ["Al", 0.5118, 0.2559, 0.7385], ["Al", 0.1074, 0.6255, 0.8271], ["O", 0.8627, 0.7096, 0.3775], ["Al", 0.5705, 0.5623, 0.7437], ["O", 0.3998, 0.9711, 0.3334], ["O", 0.7829, 0.162, 0.6561], ["Al", 0.2485, 0.2975, 0.7247], ["O", 0.7392, 0.2298, 0.7796], ["Al", 0.8957, 0.7858, 0.5446], ["O", 0.5968, 0.9171, 0.5637], ["O", 0.7286, 0.3417, 0.6007], ["Al", 0.7685, 0.2192, 0.7153], ["O", 0.8111, 0.2702, 0.4259], ["Al", 0.5394, 0.6238, 0.8482], ["Si", 0.8371, 0.9131, 0.2645], ["O", 0.7236, 0.6358, 0.8535], ["O", 0.4521, 0.2268, 0.3316], ["Al", 0.2777, 0.9069, 0.3838], ["Al", 0.5945, 0.1449, 0.8184], ["Al", 0.4623, 0.7713, 0.3898], ["Al", 0.5861, 0.8226, 0.6166], ["Al", 0.3702, 0.9121, 0.773], ["O", 0.9894, 0.523, 0.3788], ["O", 0.8339, 0.7449, 0.608], ["Al", 0.4168, 0.2351, 0.3905], ["O", 0.5499, 0.6529, 0.5935], ["Al", 0.7394, 0.3799, 0.4171], ["O", 0.2072, 0.6605, 0.8839], ["O", 0.83, 0.5301, 0.4533], ["Al", 0.8793, 0.7041, 0.713], ["Al", 0.2721, 0.2533, 0.5141], ["Al", 0.8402, 0.2756, 0.6037], ["O", 0.3808, 0.4399, 0.5032], ["O", 0.685, 0.7709, 0.2627], ["O", 0.7249, 0.4195, 0.3567], ["O", 0.38, 0.7013, 0.5194], ["O", 0.3482, 0.064, 0.4216], ["O", 0.529, 0.7718, 0.8902], ["O", 0.6769, 0.3764, 0.2556], ["O", 0.9254, 0.8962, 0.2195], ["Si", 0.9552, 0.1061, 0.7789], ["Al", 0.9434, 0.3675, 0.7885], ["Al", 0.7687, 0.0196, 0.5381], ["Al", 0.2663, 0.6718, 0.4648], ["O", 0.0012, 0.0133, 0.4114], ["O", 0.5729, 0.4354, 0.6372], ["O", 0.8748, 0.9404, 0.54], ["O", 0.9278, 0.6045, 0.6818], ["Al", 0.6227, 0.2993, 0.3107], ["O", 0.3858, 0.6356, 0.8257], ["O", 0.6956, 0.6455, 0.697], ["O", 0.5625, 0.0771, 0.4798], ["Al", 0.934, 0.9852, 0.4754], ["H", 0.0208, 0.923, 0.2273], ["H", 0.6134, 0.7636, 0.2854], ["H", 0.4009, 0.0577, 0.3227], ["H", 0.8837, 0.6408, 0.1935], ["H", 0.1985, 0.5878, 0.9058], ["H", 0.5591, 0.3223, 0.8638], ["H", 0.595, 0.8503, 0.9102], ["H", 0.3571, 0.3952, 0.867]]}, "definitions": "The barrier for holes is the channel's valence edge less the insulator's, and that for electrons is the insulator's conduction edge less the channel's. By our own rule, the glass's valence edge passes over one filled level for every 20 anions, which in oxides usually puts it 0.2 to 0.7 eV under the highest, and with nitrogen can put it further. Its conduction edge passes over up to as many empty levels that are spread over fewer than ten atoms.", "run_times": ["r²SCAN and HSE06 on the channel in our DFT code, 2 runs (3 to 12 atoms): 22 to 28 s each on 16 vCPUs (AMD EPYC, Intel Xeon).", "melt, quench and vibrations of the glass with PET-MAD, 6 runs (125 atoms): 2,697 to 4,099 s each on 4 vCPUs (AMD EPYC).", "r²SCAN relaxation of the glass in our DFT code, 6 runs (125 atoms): 99 to 333 s each on 16 vCPUs (AMD EPYC, Intel Xeon).", "levels of the glass in our DFT code, once with HSE06 and twice with dielectric-dependent PBE0, 6 runs (125 atoms): 133 to 356 s each on 16 vCPUs (AMD EPYC, Intel Xeon).", "melt and quench of the film with PET-MAD, 16 runs (147 atoms): 881 to 2,013 s each on 4 vCPUs (Intel Xeon).", "relaxation of the sheet on the film with PET-MAD and D3, 16 runs (183 atoms): 630 to 2,398 s each on 4 vCPUs (AMD EPYC).", "r²SCAN+rVV10 relaxation of the stack in our DFT code, 16 runs (183 atoms): 53 to 1,229 s each on 16 vCPUs (AMD EPYC, Intel Xeon)."]}